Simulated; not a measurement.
{"material": "amorphous SiO₂/largely crystalline HfO₂ with an oxide layer of 75% Zr and 25% Ce", "family": "dipole layers between amorphous silica and largely crystalline hafnia", "design": {"dopant": "Ce", "codopant": "Zr", "share": 75}, "added_cations_1e14_per_cm2": {"Ce": 1.81, "Zr": 5.44}, "method": "Learned potentials made this structure. NEP89 quenched the two films, and PET-MAD relaxed them, and then, with every mass set to 25 u, melted the middle of the stack at 5000 K, held it at 3200 K for 4.5 ps, cooled it to 1400 K in 9 ps and then to 100 K, and relaxed it. r²SCAN at 500 eV (PAW, Γ point, dipole correction) then relaxed it for up to 12 steps, towards 0.12 eV/Å. Atoms tagged 0 stayed where the potentials put them, and those tagged 2 moved as one body. The undoped stacks' and crystalline oxides' values were calculated beforehand in the DFT code, with the same PAW files. A threshold shift is the vacuum step of a blank, which is the same stack with a layer of HfO₂, less this stack's.", "check_against_measurements": "This method missed its check: for six elements, differences between mean shifts were 0.32 V off, where 0.25 was allowed and predicting no change gives 0.44. That supports a large change's direction, and not its size. The other quantities are unchecked. No measured shift was compared for Ce. No measured shift was compared for Zr.", "limits": "There is no silicon channel, gate metal or fixed charge, and the layer was put at the interface by hand. The potentials have no explicit long-range electrostatics. PET-MAD's energies favour large dipoles more than r²SCAN's do, so it probably exaggerates differences between layers. The slab's free faces can set its gap. The melt's height is fixed by an assumed volume for each oxide, which the added thickness mostly repeats.", "note": "This is one small glass. Its step scatters from glass to glass by 0.6 to 1.2 V, depending on the layer, so only the mean of many is a prediction. A state's shares are as the DFT code divides it among the atoms, and another division would give other shares.", "zero_of_the_shifts": "The blank only adds HfO₂ to HfO₂, which should shift nothing, yet its vacuum step lies 0.26 ± 0.05 V from that of the stack with no layer, for an unknown cause. So the zero of these shifts is unsure by about that much, and those from the blank were mostly more negative than the measured ones.", "threshold_shift_of_all_cells_V": {"mean": -0.289, "standard_error": 0.06, "cells": 124, "mean_from_the_stack_with_no_layer": -0.02}, "r2SCAN": {"vacuum_step_hafnia_less_silica_eV": -1.15, "slab_gap_eV": 1.638, "highest_filled_state_shares": {"Si": 0.0, "O": 0.93, "Hf": 0.05, "Zr": 0.0, "Ce": 0.01}, "lowest_empty_state_shares": {"Si": 0.0, "O": 0.04, "Hf": 0.0, "Zr": 0.0, "Ce": 0.96}, "threshold_shift_V": -0.254, "largest_force_left_eV_per_angstrom": 0.099, "dopants": {"Ce": {"effective_coordination_number": 5.42, "oxygen_bond_angstrom": 2.275, "share_of_its_oxygens_on_Si": 0.0, "share_of_its_oxygens_on_Hf": 0.92}, "Zr": {"effective_coordination_number": 4.86, "oxygen_bond_angstrom": 2.053, "share_of_its_oxygens_on_Si": 0.42, "share_of_its_oxygens_on_Hf": 0.46}}, "Si_O_Si_bridges": 43, "oxygens_on_one_Si": 11, "O_O_bonds": 0}, "structure_from_the_learned_potentials": {"cell_angstrom": [10.5, 10.5, 29.0], "elements": "Si O Si O O Si Si O Si O O O O Si O Si O O O O Si O Si O O Si Si Si O O O O Si O O Si O O O Si O O O Si O Si O O O O O O O Si Si O O O O O O O Si Si Si O Si O O Si O O O Hf O O O Hf Hf O Hf O O O O O O O O O O Hf O O O Hf O O O Hf O O O O O Hf O O O Hf O Hf O Hf Hf O Hf O O O O O Hf Hf O Hf Hf O O O Hf O Hf Hf O O Hf O O O Hf O Hf Hf Zr Zr Zr Ce O O O O O Zr O O O O O O O O Ce Zr O O O Zr", "tags": "000011000110111111111010000111101010110101001101010011001110000000001100122111212212122122211111112122112221221221221211122211112212211221222111111111111111111111111111", "positions_angstrom": [[4.75, 7.036, 8.63], [2.42, 5.132, 5.884], [0.911, 1.338, 6.149], [9.968, 1.146, 5.38], [8.236, 9.507, 10.869], [7.681, 6.028, 9.234], [4.015, 5.354, 6.262], [6.361, 6.863, 8.84], [9.177, 10.267, 5.813], [0.139, 8.71, 9.867], [5.682, 10.007, 11.868], [8.077, 5.046, 7.983], [0.129, 3.779, 14.876], [4.394, 0.188, 11.17], [7.753, 4.976, 10.493], [10.473, 8.684, 13.613], [2.359, 4.692, 10.438], [9.787, 7.995, 12.268], [4.64, 0.787, 9.636], [2.468, 8.081, 9.235], [1.196, 4.669, 9.321], [4.184, 5.686, 7.871], [3.149, 7.981, 10.696], [8.884, 2.545, 8.095], [4.571, 6.675, 5.474], [6.017, 2.934, 6.237], [1.333, 4.062, 6.478], [8.265, 0.823, 10.767], [2.409, 7.013, 11.757], [8.24, 2.578, 11.127], [3.293, 9.474, 11.177], [9.097, 10.41, 7.453], [0.238, 3.83, 13.284], [2.568, 8.235, 5.493], [3.546, 1.236, 12.092], [8.727, 3.839, 7.122], [1.211, 9.642, 13.218], [7.116, 1.011, 9.633], [7.56, 3.459, 6.032], [8.969, 3.992, 10.908], [10.188, 4.301, 6.485], [0.622, 2.349, 12.707], [1.618, 2.688, 5.643], [0.97, 7.788, 8.846], [0.739, 6.178, 8.956], [9.327, 8.33, 10.714], [4.386, 8.223, 7.57], [9.696, 0.865, 9.923], [6.209, 0.022, 7.489], [7.328, 7.425, 13.733], [0.701, 8.116, 7.311], [10.209, 9.089, 5.293], [10.328, 4.044, 10.023], [0.958, 7.694, 16.328], [6.171, 10.5, 5.859], [0.667, 1.459, 7.749], [8.717, 7.136, 9.812], [2.822, 2.4, 14.537], [4.484, 7.218, 10.222], [5.818, 1.536, 5.398], [7.659, 10.104, 5.283], [1.819, 3.884, 8.0], [4.148, 8.184, 5.947], [5.887, 1.155, 8.599], [1.2, 8.951, 6.007], [4.926, 4.071, 5.845], [9.696, 1.158, 8.339], [5.078, 9.391, 5.358], [9.286, 4.206, 12.549], [2.485, 5.388, 11.902], [1.77, 10.483, 6.019], [5.759, 2.565, 7.808], [5.798, 9.561, 18.393], [4.312, 2.594, 23.292], [0.312, 9.598, 21.704], [9.757, 5.043, 19.455], [2.961, 4.537, 15.946], [4.391, 9.618, 19.781], [6.978, 7.844, 22.19], [1.201, 3.592, 18.051], [4.314, 6.093, 23.291], [3.169, 0.845, 23.714], [1.496, 1.031, 20.053], [5.611, 7.843, 23.662], [1.386, 7.713, 20.077], [0.314, 6.096, 21.704], [5.562, 9.597, 21.706], [7.093, 7.894, 20.056], [0.359, 4.344, 23.659], [8.088, 2.594, 21.901], [8.09, 6.094, 21.899], [4.67, 5.82, 19.759], [2.664, 1.683, 17.39], [8.134, 3.089, 18.766], [4.338, 3.776, 19.329], [7.856, 9.672, 19.158], [6.992, 0.845, 20.076], [1.808, 4.221, 20.195], [8.418, 4.344, 23.712], [1.105, 5.893, 19.188], [5.559, 2.595, 21.705], [3.17, 7.845, 23.713], [5.56, 6.098, 18.067], [4.186, 7.732, 20.111], [0.309, 2.593, 21.701], [9.563, 2.593, 23.289], [3.167, 4.345, 23.717], [5.681, 7.629, 16.044], [5.609, 4.343, 23.661], [9.566, 9.593, 23.292], [4.354, 1.233, 19.597], [9.563, 6.093, 23.289], [0.362, 0.845, 23.661], [2.782, 2.526, 19.278], [1.727, 4.344, 22.188], [2.84, 9.595, 21.902], [5.939, 9.546, 16.323], [5.562, 6.094, 21.704], [2.612, 9.647, 18.647], [9.429, 8.337, 19.124], [3.02, 5.943, 18.439], [8.42, 0.846, 23.716], [4.314, 9.595, 23.291], [6.977, 0.844, 22.191], [9.563, 0.384, 19.29], [0.578, 9.486, 19.49], [2.444, 10.306, 16.749], [0.533, 9.234, 16.937], [2.837, 2.595, 21.903], [2.841, 6.093, 21.902], [6.061, 2.589, 19.316], [5.61, 0.846, 23.663], [1.726, 0.844, 22.187], [1.493, 2.999, 16.17], [4.144, 10.194, 15.893], [8.089, 9.595, 21.908], [1.728, 7.844, 22.188], [8.33, 1.736, 15.056], [8.42, 7.842, 23.716], [0.361, 7.846, 23.66], [6.976, 4.344, 22.188], [8.021, 5.425, 16.926], [3.984, 6.233, 16.679], [9.493, 0.33, 15.959], [1.962, 1.018, 13.285], [4.249, 3.79, 14.234], [7.676, 2.628, 13.348], [8.018, 6.116, 19.044], [1.054, 0.834, 15.436], [5.773, 2.733, 13.488], [2.602, 7.772, 16.247], [5.223, 5.292, 15.213], [9.82, 2.112, 17.028], [7.225, 9.356, 12.998], [8.002, 9.967, 17.088], [7.651, 4.227, 14.728], [1.213, 5.002, 12.804], [0.352, 7.604, 14.798], [6.617, 4.556, 20.086], [6.26, 2.565, 17.271], [6.601, 10.174, 14.599], [9.303, 9.617, 14.291], [10.027, 2.618, 19.405], [8.002, 3.246, 16.609], [3.789, 4.855, 12.655], [0.491, 6.554, 17.344], [8.077, 0.741, 12.438], [7.032, 6.154, 15.204]]}, "structure_after_r2SCAN": {"cell_angstrom": [10.5, 10.5, 29.0], "elements": "Si O Si O O Si Si O Si O O O O Si O Si O O O O Si O Si O O Si Si Si O O O O Si O O Si O O O Si O O O Si O Si O O O O O O O Si Si O O O O O O O Si Si Si O Si O O Si O O O Hf O O O Hf Hf O Hf O O O O O O O O O O Hf O O O Hf O O O Hf O O O O O Hf O O O Hf O Hf O Hf Hf O Hf O O O O O Hf Hf O Hf Hf O O O Hf O Hf Hf O O Hf O O O Hf O Hf Hf Zr Zr Zr Ce O O O O O Zr O O O O O O O O Ce Zr O O O Zr", "tags": "000011000110111111111010000111101010110101001101010011001110000000001100122111212212122122211111112122112221221221221211122211112212211221222111111111111111111111111111", "positions_angstrom": [[4.75, 7.036, 8.63], [2.42, 5.132, 5.884], [0.911, 1.338, 6.149], [9.968, 1.146, 5.38], [8.236, 9.546, 10.844], [7.684, 6.051, 9.208], [4.015, 5.354, 6.262], [6.361, 6.863, 8.84], [9.177, 10.267, 5.813], [0.132, 8.738, 9.833], [5.655, 10.154, 11.825], [8.077, 5.046, 7.983], [0.004, 3.922, 14.8], [4.348, 0.278, 11.122], [7.703, 5.026, 10.475], [10.447, 8.79, 13.511], [2.324, 4.724, 10.44], [9.803, 8.018, 12.207], [4.611, 0.83, 9.587], [2.466, 8.121, 9.208], [1.185, 4.678, 9.305], [4.184, 5.686, 7.871], [3.144, 8.036, 10.666], [8.884, 2.545, 8.095], [4.571, 6.675, 5.474], [6.017, 2.934, 6.237], [1.333, 4.062, 6.478], [8.271, 0.869, 10.736], [2.361, 7.097, 11.715], [8.213, 2.637, 11.04], [3.308, 9.521, 11.147], [9.097, 10.41, 7.453], [0.154, 3.965, 13.21], [2.568, 8.235, 5.493], [3.471, 1.337, 11.993], [8.727, 3.839, 7.122], [1.162, 9.77, 13.103], [7.115, 1.012, 9.617], [7.56, 3.459, 6.032], [8.936, 4.049, 10.843], [10.188, 4.301, 6.485], [0.552, 2.5, 12.615], [1.618, 2.688, 5.643], [0.97, 7.788, 8.846], [0.74, 6.188, 8.943], [9.317, 8.36, 10.673], [4.386, 8.223, 7.57], [9.712, 0.891, 9.924], [6.209, 0.022, 7.489], [7.288, 7.533, 13.57], [0.701, 8.116, 7.311], [10.209, 9.089, 5.293], [10.296, 4.074, 9.968], [0.915, 7.884, 16.217], [6.171, 10.5, 5.859], [0.667, 1.459, 7.749], [8.72, 7.165, 9.766], [2.744, 2.553, 14.428], [4.464, 7.232, 10.214], [5.818, 1.536, 5.398], [7.659, 10.104, 5.283], [1.819, 3.884, 8.0], [4.148, 8.184, 5.947], [5.887, 1.155, 8.599], [1.2, 8.951, 6.007], [4.926, 4.071, 5.845], [9.696, 1.158, 8.339], [5.078, 9.391, 5.358], [9.218, 4.323, 12.466], [2.435, 5.479, 11.873], [1.77, 10.483, 6.019], [5.759, 2.565, 7.808], [5.746, 9.784, 18.243], [4.286, 2.842, 23.102], [0.285, 9.846, 21.514], [9.73, 5.248, 19.32], [2.868, 4.715, 15.824], [4.33, 9.851, 19.621], [6.952, 8.092, 21.999], [1.115, 3.758, 17.93], [4.288, 6.341, 23.101], [3.142, 1.093, 23.524], [1.455, 1.277, 19.869], [5.585, 8.091, 23.471], [1.364, 7.965, 19.903], [0.288, 6.344, 21.513], [5.536, 9.845, 21.515], [7.044, 8.088, 19.863], [0.333, 4.592, 23.468], [8.062, 2.842, 21.71], [8.064, 6.343, 21.708], [4.646, 6.061, 19.574], [2.613, 1.886, 17.23], [8.084, 3.373, 18.56], [4.321, 4.009, 19.102], [7.805, 9.892, 19.001], [6.977, 1.103, 19.879], [1.828, 4.473, 20.015], [8.392, 4.593, 23.521], [1.076, 6.132, 19.071], [5.533, 2.844, 21.515], [3.144, 8.093, 23.523], [5.524, 6.319, 17.878], [4.138, 7.969, 19.936], [0.282, 2.841, 21.511], [9.537, 2.841, 23.098], [3.141, 4.593, 23.526], [5.596, 7.823, 15.85], [5.583, 4.592, 23.471], [9.54, 9.842, 23.102], [4.325, 1.471, 19.416], [9.537, 6.341, 23.099], [0.336, 1.094, 23.47], [2.761, 2.76, 19.111], [1.701, 4.593, 21.998], [2.814, 9.844, 21.711], [5.868, 9.726, 16.183], [5.536, 6.342, 21.514], [2.568, 9.882, 18.48], [9.377, 8.545, 18.973], [2.977, 6.17, 18.29], [8.394, 1.094, 23.526], [4.288, 9.843, 23.1], [6.951, 1.093, 22.0], [9.522, 0.588, 19.128], [0.537, 9.708, 19.303], [2.393, 10.512, 16.584], [0.478, 9.42, 16.806], [2.811, 2.844, 21.713], [2.815, 6.342, 21.711], [6.032, 2.831, 19.111], [5.584, 1.094, 23.473], [1.7, 1.092, 21.996], [1.435, 3.19, 16.047], [4.086, 10.394, 15.727], [8.063, 9.843, 21.718], [1.702, 8.093, 21.997], [8.286, 1.9, 14.922], [8.394, 8.09, 23.525], [0.335, 8.094, 23.47], [6.95, 4.593, 21.997], [8.004, 5.63, 16.734], [3.917, 6.426, 16.519], [9.43, 0.49, 15.807], [1.885, 1.158, 13.179], [4.219, 3.897, 14.173], [7.584, 2.738, 13.221], [8.004, 6.324, 18.865], [0.983, 0.991, 15.285], [5.685, 2.81, 13.359], [2.555, 7.982, 16.121], [5.148, 5.437, 15.12], [9.765, 2.255, 16.903], [7.197, 9.47, 12.919], [7.955, 10.131, 16.949], [7.524, 4.37, 14.561], [1.148, 5.134, 12.77], [0.332, 7.726, 14.697], [6.59, 4.809, 19.898], [6.227, 2.759, 17.064], [6.613, 10.345, 14.507], [9.265, 9.71, 14.183], [9.964, 2.811, 19.244], [7.987, 3.44, 16.428], [3.752, 4.977, 12.619], [0.434, 6.757, 17.238], [8.086, 0.829, 12.389], [6.952, 6.305, 15.054]]}, "run_times": ["melt and quench of 2 cells with the learned potential PET-MAD, 64 runs (168 atoms): 2,177 to 7,781 s each on 4 vCPUs (AMD EPYC, Intel Xeon).", "r²SCAN relaxation, 128 runs (168 atoms): 385 to 3,536 s each on 16 vCPUs (AMD EPYC, Intel Xeon).", "HSE06 single point, 4 runs (168 atoms): 550 to 2,776 s each on 16 vCPUs (AMD EPYC, Intel Xeon)."]}